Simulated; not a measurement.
{"series": "A free film of monoclinic (P2₁/c) Hf0.5Zr0.5O2 with (111) faces, 5 layers of cations thick, at its crystal's own lattice, bare", "what_changes": "the cell, in which a larger one allows more reconstructions", "about": "These values are gathered from the members' own records, and the series may have further members that aren't given here. A pair of members is compared in the methods that have both. The methods disagree on it if two put it in opposite orders, each by more than any stated margin, and it's otherwise too close to tell if one is within that margin. Signs are counted likewise. A percentage is null where the mean size is within the margin. Agreement between methods doesn't show that they're right.", "quantities": [{"quantity": "the mean surface energy of its two faces, in J/m²", "methods_and_checks": ["Single points, in VASP unless another code is named, on r²SCAN+rVV10 structures that the learned potential PET-MAD searched, at 0 K with static nuclei. One-shot HSE06 is HSE06's energy and levels on r²SCAN+rVV10's orbitals, without self-consistency. r²SCAN+rVV10's bare surface energies, as means over Wulff shapes, against 17 measured on oxides, nearly all by calorimetry on powders: 28% off on average (our mark is 25%), and 7 are too large in size; the changes between them are 79% off (mark 50%), and 37 of 49 go the right way. This missed our marks. The measurements disagree too: monoclinic ZrO2 has 3.45 J/m² by its heat of solution (Radha et al., 2009), and 1.93 by that of adsorbing water (Drazin and Castro, 2015). r²SCAN+rVV10's shifts of the outer atoms, against 18 from diffraction on TiO2, Al2O3, MgO and ZnO: 64% off on average (our mark is 40%), and 12 are too large in size; 16 of 18 have the right sign. This missed our marks. A search with twice the effort, from another seed, found a lower form, by over 0.02 J/m², in 0 of 40 bare films that keep their phase. The largest gain was 0.00 J/m², or 0% of their mean surface energy. The records give the forms so found, but a film with no such start may have missed as much."], "members": [{"member": "1×1", "r²SCAN+rVV10": 1.643, "r²SCAN": 1.41, "PBEsol": 1.34, "LDA": 1.579, "one-shot HSE06": 1.294}, {"member": "1×2", "r²SCAN+rVV10": 1.643, "r²SCAN": 1.41, "PBEsol": 1.339, "LDA": 1.579, "one-shot HSE06": 1.293}, {"member": "2×1", "r²SCAN+rVV10": 1.644, "r²SCAN": 1.41, "PBEsol": 1.34, "LDA": 1.579, "one-shot HSE06": 1.294}], "agreement": {"margin": 0.02, "all methods": {"on_each_member's_sign": {"agree": 3, "disagree": 0}, "on_each_pair's_order": {"agree": 0, "disagree": 0, "too_close_to_tell": 3}}, "r²SCAN against r²SCAN+rVV10": {"on_each_member's_sign": {"agree": 3, "disagree": 0}, "on_each_pair's_order": {"agree": 0, "disagree": 0, "too_close_to_tell": 3}, "mean_difference": -0.233, "mean_absolute_difference_as_percent_of_the_mean_size": 14.2, "mean_absolute_difference_in_changes_between_members_as_percent_of_their_mean_size": null}, "PBEsol against r²SCAN+rVV10": {"on_each_member's_sign": {"agree": 3, "disagree": 0}, "on_each_pair's_order": {"agree": 0, "disagree": 0, "too_close_to_tell": 3}, "mean_difference": -0.304, "mean_absolute_difference_as_percent_of_the_mean_size": 18.5, "mean_absolute_difference_in_changes_between_members_as_percent_of_their_mean_size": null}, "LDA against r²SCAN+rVV10": {"on_each_member's_sign": {"agree": 3, "disagree": 0}, "on_each_pair's_order": {"agree": 0, "disagree": 0, "too_close_to_tell": 3}, "mean_difference": -0.0643, "mean_absolute_difference_as_percent_of_the_mean_size": 3.9, "mean_absolute_difference_in_changes_between_members_as_percent_of_their_mean_size": null}, "one-shot HSE06 against r²SCAN+rVV10": {"on_each_member's_sign": {"agree": 3, "disagree": 0}, "on_each_pair's_order": {"agree": 0, "disagree": 0, "too_close_to_tell": 3}, "mean_difference": -0.35, "mean_absolute_difference_as_percent_of_the_mean_size": 21.3, "mean_absolute_difference_in_changes_between_members_as_percent_of_their_mean_size": null}}}, {"quantity": "the film's energy over the compound's usual crystal, in meV per cation", "methods_and_checks": ["Single points, in VASP unless another code is named, on r²SCAN+rVV10 structures that the learned potential PET-MAD searched, at 0 K with static nuclei. One-shot HSE06 is HSE06's energy and levels on r²SCAN+rVV10's orbitals, without self-consistency. r²SCAN+rVV10's bare surface energies, as means over Wulff shapes, against 17 measured on oxides, nearly all by calorimetry on powders: 28% off on average (our mark is 25%), and 7 are too large in size; the changes between them are 79% off (mark 50%), and 37 of 49 go the right way. This missed our marks. The measurements disagree too: monoclinic ZrO2 has 3.45 J/m² by its heat of solution (Radha et al., 2009), and 1.93 by that of adsorbing water (Drazin and Castro, 2015). r²SCAN+rVV10's shifts of the outer atoms, against 18 from diffraction on TiO2, Al2O3, MgO and ZnO: 64% off on average (our mark is 40%), and 12 are too large in size; 16 of 18 have the right sign. This missed our marks. A search with twice the effort, from another seed, found a lower form, by over 0.02 J/m², in 0 of 40 bare films that keep their phase. The largest gain was 0.00 J/m², or 0% of their mean surface energy. The records give the forms so found, but a film with no such start may have missed as much."], "members": [{"member": "1×1", "r²SCAN+rVV10": 502.5, "r²SCAN": 431.2, "PBEsol": 409.6, "LDA": 482.6, "one-shot HSE06": 395.6}, {"member": "1×2", "r²SCAN+rVV10": 502.4, "r²SCAN": 431.1, "PBEsol": 409.5, "LDA": 482.7, "one-shot HSE06": 395.5}, {"member": "2×1", "r²SCAN+rVV10": 502.5, "r²SCAN": 431.2, "PBEsol": 409.6, "LDA": 482.7, "one-shot HSE06": 395.5}], "agreement": {"margin": 3.0, "all methods": {"on_each_member's_sign": {"agree": 3, "disagree": 0}, "on_each_pair's_order": {"agree": 0, "disagree": 0, "too_close_to_tell": 3}}, "r²SCAN against r²SCAN+rVV10": {"on_each_member's_sign": {"agree": 3, "disagree": 0}, "on_each_pair's_order": {"agree": 0, "disagree": 0, "too_close_to_tell": 3}, "mean_difference": -71.3, "mean_absolute_difference_as_percent_of_the_mean_size": 14.2, "mean_absolute_difference_in_changes_between_members_as_percent_of_their_mean_size": null}, "PBEsol against r²SCAN+rVV10": {"on_each_member's_sign": {"agree": 3, "disagree": 0}, "on_each_pair's_order": {"agree": 0, "disagree": 0, "too_close_to_tell": 3}, "mean_difference": -92.9, "mean_absolute_difference_as_percent_of_the_mean_size": 18.5, "mean_absolute_difference_in_changes_between_members_as_percent_of_their_mean_size": null}, "LDA against r²SCAN+rVV10": {"on_each_member's_sign": {"agree": 3, "disagree": 0}, "on_each_pair's_order": {"agree": 0, "disagree": 0, "too_close_to_tell": 3}, "mean_difference": -19.8, "mean_absolute_difference_as_percent_of_the_mean_size": 3.9, "mean_absolute_difference_in_changes_between_members_as_percent_of_their_mean_size": null}, "one-shot HSE06 against r²SCAN+rVV10": {"on_each_member's_sign": {"agree": 3, "disagree": 0}, "on_each_pair's_order": {"agree": 0, "disagree": 0, "too_close_to_tell": 3}, "mean_difference": -107.0, "mean_absolute_difference_as_percent_of_the_mean_size": 21.3, "mean_absolute_difference_in_changes_between_members_as_percent_of_their_mean_size": null}}}, {"quantity": "the film's gap, in eV", "methods_and_checks": ["Single points, in VASP unless another code is named, on r²SCAN+rVV10 structures that the learned potential PET-MAD searched, at 0 K with static nuclei. One-shot HSE06 is HSE06's energy and levels on r²SCAN+rVV10's orbitals, without self-consistency. The crystals' ionisation energies in HSE06, one-shot or self-consistent, against 9 from photoemission on oxides and GaN: 7% off on average (our mark is 10%), and 3 are too large in size; the changes between them are 71% off (mark 50%), and 24 of 27 go the right way. This missed our marks. A search with twice the effort, from another seed, found a lower form, by over 0.02 J/m², in 0 of 40 bare films that keep their phase. The largest gain was 0.00 J/m², or 0% of their mean surface energy. The records give the forms so found, but a film with no such start may have missed as much. One-shot gaps are wider than self-consistent ones by 10% in TiO2, 32% in CeO2, and within 5% of them in our other compounds that had both."], "members": [{"member": "1×1", "r²SCAN+rVV10": 4.26, "one-shot HSE06": 5.46}, {"member": "1×2", "r²SCAN+rVV10": 4.26, "one-shot HSE06": 5.46}, {"member": "2×1", "r²SCAN+rVV10": 4.27, "one-shot HSE06": 5.47}], "agreement": {"margin": 0.05, "one-shot HSE06 against r²SCAN+rVV10": {"on_each_member's_sign": {"agree": 3, "disagree": 0}, "on_each_pair's_order": {"agree": 0, "disagree": 0, "too_close_to_tell": 3}, "mean_difference": 1.2, "mean_absolute_difference_as_percent_of_the_mean_size": 28.1, "mean_absolute_difference_in_changes_between_members_as_percent_of_their_mean_size": null}}}, {"quantity": "the crystal's ionisation energy through the film's faces, as their mean, in eV", "methods_and_checks": ["Single points, in VASP unless another code is named, on r²SCAN+rVV10 structures that the learned potential PET-MAD searched, at 0 K with static nuclei. One-shot HSE06 is HSE06's energy and levels on r²SCAN+rVV10's orbitals, without self-consistency. The crystals' ionisation energies in HSE06, one-shot or self-consistent, against 9 from photoemission on oxides and GaN: 7% off on average (our mark is 10%), and 3 are too large in size; the changes between them are 71% off (mark 50%), and 24 of 27 go the right way. This missed our marks. A search with twice the effort, from another seed, found a lower form, by over 0.02 J/m², in 0 of 40 bare films that keep their phase. The largest gain was 0.00 J/m², or 0% of their mean surface energy. The records give the forms so found, but a film with no such start may have missed as much. One-shot gaps are wider than self-consistent ones by 10% in TiO2, 32% in CeO2, and within 5% of them in our other compounds that had both."], "members": [{"member": "1×1", "r²SCAN+rVV10": 7.28, "one-shot HSE06": 8.01}, {"member": "1×2", "r²SCAN+rVV10": 7.28, "one-shot HSE06": 8.01}, {"member": "2×1", "r²SCAN+rVV10": 7.27, "one-shot HSE06": 8.01}], "agreement": {"margin": 0.05, "one-shot HSE06 against r²SCAN+rVV10": {"on_each_member's_sign": {"agree": 3, "disagree": 0}, "on_each_pair's_order": {"agree": 0, "disagree": 0, "too_close_to_tell": 3}, "mean_difference": 0.733, "mean_absolute_difference_as_percent_of_the_mean_size": 10.1, "mean_absolute_difference_in_changes_between_members_as_percent_of_their_mean_size": null}}}, {"quantity": "the mean surface stress, in N/m", "methods_and_checks": ["Single points, in VASP unless another code is named, on r²SCAN+rVV10 structures that the learned potential PET-MAD searched, at 0 K with static nuclei. One-shot HSE06 is HSE06's energy and levels on r²SCAN+rVV10's orbitals, without self-consistency. It hasn't been checked against measurements. A search with twice the effort, from another seed, found a lower form, by over 0.02 J/m², in 0 of 40 bare films that keep their phase. The largest gain was 0.00 J/m², or 0% of their mean surface energy. The records give the forms so found, but a film with no such start may have missed as much."], "members": [{"member": "1×1", "r²SCAN+rVV10": 3.25}, {"member": "1×2", "r²SCAN+rVV10": 3.27}, {"member": "2×1", "r²SCAN+rVV10": 3.25}]}]}